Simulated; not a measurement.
{"material": "I4/mmm Y₂BiO₂(101) on Pbcn Mo₂C(101)", "family": "joints between two conductors", "design": {"substrate": "Mo2C", "film": "Y2BiO2", "fit": 1}, "method": "One abrupt interface between two stoichiometric slabs in vacuum, at 0 K, with the film strained to the substrate. Indices are on the axes of each space group's standard setting. Each crystal was relaxed beforehand in r²SCAN+rVV10 in VASP. The learned potential PET-MAD ranked its faces and endings, and with D3 chose the arrangement, and but for magnetic metals and some other magnets set the film's thinning and inner displacements and each slab's far face, which DFT holds as they are. r²SCAN+rVV10 in our DFT code (PAW, 480 eV, dipole correction) relaxed up to 6 Å on each side of the interface, and the same atoms of each slab alone, for up to three pairs of endings. The values are those of the pair with the highest work of separation less the cost of its two cuts, which is the potential's less what the bare slabs gain in DFT.", "check_against_measurements": {"summary": "The works were compared with published values for 30 pairs. The 6 pairs of solid elements, whose values rest on estimated surface energies, were 0.27 J/m² off (root mean square), but the 24 of a metal on a carbide, nitride or boride, mostly measured as liquid drops and then raised by 28% (the median by which the solid metals' calculated surface energies exceed their liquids' measured surface tensions), were 1.3 J/m² too high on average, and their differences hardly beat predicting none (1.15 against 1.26 J/m²). The work functions of 41 faces, nearly all of elements, were 0.31 eV off, and 0.11 eV too low on average. Works between other compounds, and the distance, are unchecked. About a fifth of the library was added after this comparison: most of its magnets, ordered alloys and semimetals, every crystal of over 24 atoms, and those with Pr, Nd or a noble gas.", "properties": {"work of separation": {"bar": "missed, with an error in a change of 1.18 J/m², against a bar of 0.45 and 1.44 for predicting no change", "least_change_taken_as_resolved": "1.45 J/m²"}, "contact potential": {"bar": "missed, with an error in a change of 0.41 eV, against a bar of 0.30 and 0.82 for predicting no change", "least_change_taken_as_resolved": "0.45 eV"}}}, "warnings": ["Nothing tests how far the two crystals would react in time, or whether this interface could be grown. Other faces, endings or oxygen contents can give very different values."], "substrate": {"formula": "Mo2C", "space_group": "Pbcn", "lattice_lengths_A": [4.721, 6.046, 5.207], "face": "(101)", "cells_in_the_ending": 1, "outer_planes_before_relaxing": "Mo₂C₂, Mo₂ at 0.6 Å, Mo₂C₂ at 1.9 Å, Mo₂ at 2.3 Å", "on_the_relaxed_bare_face": "each element's outermost atom lies at a depth of 0.0 Å for C and 0.2 Å for Mo", "bare_work_function_eV": 4.36}, "film": {"formula": "Y2BiO2", "space_group": "I4/mmm", "lattice_lengths_A": [3.855, 3.855, 13.401], "face": "(101)", "cells_in_the_ending": 1, "outer_planes_before_relaxing": "Y, O at 0.3 Å, Bi at 1.2 Å, O at 2.2 Å", "on_the_relaxed_bare_face": "each element's outermost atom lies at a depth of 0.0 Å for Y, 0.0 Å for O and 1.1 Å for Bi", "note": "The lattice lengths are the unstrained crystal's, and the bare levels the strained film's.", "bare_work_function_eV": 2.64}, "fit": "3 cells of Y₂BiO₂(101) on 2 of Mo₂C(101), with [13-1] along [1-1-1], in 85.0 Å² and 144 atoms; the film is strained by +4.6% and +0.8% in the plane and −3.2% along its normal", "values": {"work_of_separation_J_per_m2": 2.23, "shortest_distance_across_A": 2.09, "contact_potential_eV": -1.72}, "standard_errors": {"work_of_separation_J_per_m2": 0.06, "contact_potential_eV": 0.71, "shortest_distance_across_A": 0.02}, "definitions": {"work_of_separation_J_per_m2": "The energy to part the interface into two relaxed slabs, with the film still strained.", "shortest_distance_across_A": "The shortest distance between an atom of the substrate and one of the film.", "contact_potential_eV": "The film's work function less the substrate's, on the bare faces that join.", "standard_errors": "Rough allowances for tied endings, a field in a slab, charge in r²SCAN's bands or a semimetal's gap on the k-mesh. They aren't statistical, and leave out the method's own error."}, "search": ["the learned potential PET-MAD, with D3's dispersion, relaxed 126 placings of 9 pairs of endings, and has a work of separation of 2.36 J/m² for this one", "Mo₂C ends, before relaxing and in one cell of its face, in Mo₂C₂, Mo₂ at 0.6 Å, Mo₂C₂ at 1.9 Å, Mo₂ at 2.3 Å", "Y₂BiO₂ ends, before relaxing and in one cell of its face, in Y, O at 0.3 Å, Bi at 1.2 Å, O at 2.2 Å"], "other_endings": ["in the same DFT with Y₂BiO₂ ending in Bi, O at 0.9 Å, Y at 1.2 Å, Y at 2.5 Å, which ranks 0.03 J/m² behind: contact potential −0.30 eV and work of separation 2.11 J/m², with a bare work function of 4.06 eV for Y₂BiO₂ and O–Mo nearest across (its joined cell's furthest atom, of O, moved 1.31 Å; less sure, for a rearranged joined cell)", "in the same DFT with Y₂BiO₂ ending in O, Y at 0.3 Å, Y at 1.5 Å, O at 1.9 Å, which ranks 0.08 J/m² behind: contact potential −1.85 eV and work of separation 2.07 J/m², with a bare work function of 2.51 eV for Y₂BiO₂ and O–Mo nearest across (its joined cell's furthest atom, of Bi, moved 1.68 Å; less sure, for a rearranged joined cell)", "another pair of endings ties with the first, in this ranking or in the potential's alone, so its values could have come first"], "bonding": "shortest distance across 2.09 Å (O–Mo, the film's atom first); contacts within 1.17 times their covalent radii and 0.7 Å of both atoms' shortest: O–Mo 4.7 per nm² at 2.09–2.30 Å, Y–C 3.5 per nm² at 2.35–2.79 Å, Bi–Mo 4.7 per nm² at 2.94–3.26 Å, Y–Mo 2.4 per nm² at 3.23–3.26 Å", "structure": {"cell_A": [[6.046, 7.029, 0.0], [-6.046, 7.029, 0.0], [0.0, 0.0, 40.32]], "symbols": "Mo Mo C C Mo Mo Mo Mo C C Mo Mo Mo Mo C C Mo Mo Mo Mo C C Mo Mo Mo Mo C C Mo Mo Mo Mo C C Mo Mo Mo Mo C C Mo Mo Mo Mo C C Mo Mo Mo Mo C C Mo Mo Mo Mo C C Mo Mo Mo Mo C C Mo Mo Mo Mo C C Mo Mo Mo Mo C C Mo Mo Mo Mo C C Mo Mo Y O Bi O Y Y O Bi O Y Y O Bi O Y Y O Bi O Y Y O Bi O Y Y O Bi O Y Y O Bi O Y Y O Bi O Y Y O Bi O Y Y O Bi O Y Y O Bi O Y Y O Bi O Y", "substrate_atoms": 84, "positions_from_the_learned_potential_A": [[2.27, 2.81, 7.51], [-0.68, 10.03, 7.59], [-2.17, 8.55, 7.37], [-0.71, 12.04, 7.64], [-0.86, 7.04, 8.03], [-3.64, 7.23, 8.15], [3.73, 4.96, 9.06], [0.73, 4.92, 9.17], [2.27, 3.47, 9.39], [0.73, 6.98, 9.39], [0.69, 2.04, 9.63], [-2.25, 9.01, 9.66], [2.28, 6.82, 10.85], [5.29, 6.83, 10.88], [3.77, 5.37, 11.11], [-0.75, 8.91, 11.16], [-0.73, 10.99, 11.41], [2.28, 3.92, 11.44], [-2.29, 8.77, 12.59], [0.74, 1.71, 12.62], [-3.76, 7.31, 12.88], [0.74, 3.79, 12.88], [0.74, 5.87, 13.14], [3.76, 5.84, 13.18], [2.28, 3.69, 14.33], [-0.72, 10.66, 14.38], [-2.28, 9.24, 14.62], [-0.75, 12.74, 14.61], [-0.75, 7.79, 14.89], [-3.74, 7.76, 14.91], [3.78, 5.58, 16.08], [0.69, 5.56, 16.16], [2.26, 4.15, 16.4], [-5.27, 7.61, 16.34], [0.74, 2.68, 16.56], [-2.35, 9.67, 16.66], [-3.65, 7.31, 17.65], [-0.85, 7.5, 17.82], [3.82, 6.06, 18.18], [-0.86, 9.53, 18.09], [-0.83, 11.58, 18.34], [2.13, 4.87, 18.34], [2.27, 9.84, 7.51], [-0.68, 3.0, 7.59], [3.88, 8.55, 7.37], [-0.71, 5.01, 7.64], [5.18, 7.04, 8.03], [2.4, 7.23, 8.15], [-2.31, 4.96, 9.06], [0.73, 11.95, 9.17], [2.27, 10.5, 9.39], [-5.32, 6.98, 9.39], [0.69, 9.07, 9.63], [3.79, 9.01, 9.66], [-3.77, 6.82, 10.85], [-0.76, 6.83, 10.88], [-2.28, 5.37, 11.11], [-0.75, 1.88, 11.16], [-0.73, 3.96, 11.41], [2.28, 10.95, 11.44], [3.76, 8.77, 12.59], [0.74, 8.74, 12.62], [2.28, 7.31, 12.88], [0.74, 10.82, 12.88], [0.74, 12.9, 13.14], [-2.29, 5.84, 13.18], [2.26, 10.68, 14.36], [-0.73, 3.62, 14.37], [3.75, 9.22, 14.65], [-0.75, 5.71, 14.61], [5.31, 7.79, 14.85], [2.25, 7.78, 14.93], [-2.27, 5.54, 16.07], [0.74, 12.56, 16.09], [2.26, 11.12, 16.44], [0.71, 7.66, 16.42], [0.67, 9.74, 16.66], [3.73, 9.6, 16.71], [2.36, 7.47, 17.73], [5.29, 7.49, 17.71], [-2.14, 5.89, 18.21], [-0.66, 2.53, 18.03], [-0.54, 4.54, 18.41], [-3.7, 4.64, 18.39], [0.71, 1.46, 32.89], [4.74, 7.6, 32.95], [-1.32, 3.95, 31.61], [-5.34, 7.58, 31.02], [0.71, 6.59, 30.89], [0.7, 2.09, 29.4], [4.74, 8.04, 29.21], [-1.32, 4.74, 28.26], [0.7, 1.44, 27.34], [4.74, 7.45, 27.06], [0.7, 3.1, 25.88], [-1.31, 2.08, 25.59], [-1.28, 5.76, 24.74], [0.7, 2.45, 23.69], [4.74, 8.51, 23.52], [0.72, 4.04, 22.07], [-1.32, 3.08, 21.93], [-0.94, 6.77, 20.8], [1.05, 3.81, 19.82], [-1.88, 2.24, 19.99], [-1.31, 8.49, 32.89], [-3.33, 7.6, 32.95], [2.71, 3.95, 31.61], [-1.31, 7.58, 31.02], [4.74, 6.59, 30.89], [-1.31, 9.12, 29.4], [-3.33, 8.04, 29.21], [2.72, 4.74, 28.26], [-1.31, 8.47, 27.34], [-3.32, 7.45, 27.06], [-1.31, 10.13, 25.88], [-3.33, 9.11, 25.59], [2.68, 5.76, 24.77], [-1.33, 9.49, 23.76], [-3.32, 8.49, 23.5], [-1.33, 11.24, 22.41], [-3.3, 10.1, 21.97], [2.35, 6.81, 20.92], [-1.23, 10.85, 20.31], [-3.01, 9.57, 19.85], [2.72, 8.49, 32.89], [0.7, 7.6, 32.95], [0.7, 10.98, 31.61], [2.72, 7.58, 31.02], [-3.33, 6.59, 30.89], [2.72, 9.12, 29.4], [0.7, 8.04, 29.21], [0.7, 11.77, 28.26], [2.72, 8.47, 27.34], [0.71, 7.45, 27.06], [2.72, 10.13, 25.88], [0.7, 9.11, 25.59], [0.7, 12.82, 24.78], [2.74, 9.53, 23.75], [0.7, 8.52, 23.5], [-3.35, 4.19, 22.35], [0.68, 10.29, 22.17], [-5.27, 6.8, 20.15], [2.52, 10.67, 20.21], [0.61, 9.54, 20.06]], "relaxed_positions_A": [[2.27, 2.81, 7.51], [-0.68, 10.03, 7.59], [-2.17, 8.55, 7.37], [-0.71, 12.04, 7.64], [-0.86, 7.04, 8.03], [-3.64, 7.23, 8.15], [3.73, 4.96, 9.06], [0.73, 4.92, 9.17], [2.27, 3.47, 9.39], [0.73, 6.98, 9.39], [0.69, 2.04, 9.63], [-2.25, 9.01, 9.66], [2.28, 6.82, 10.85], [5.29, 6.83, 10.88], [3.77, 5.37, 11.11], [-0.75, 8.91, 11.16], [-0.73, 10.99, 11.41], [2.28, 3.92, 11.44], [-2.29, 8.77, 12.59], [0.74, 1.71, 12.62], [-3.76, 7.31, 12.88], [0.74, 3.79, 12.88], [0.74, 5.87, 13.14], [3.76, 5.84, 13.18], [2.3, 3.7, 14.32], [-0.73, 10.67, 14.37], [-2.28, 9.25, 14.64], [-0.74, 12.74, 14.62], [-0.73, 7.81, 14.87], [-3.76, 7.78, 14.92], [3.78, 5.6, 16.08], [0.67, 5.58, 16.17], [2.25, 4.17, 16.4], [-5.29, 7.64, 16.34], [0.71, 2.71, 16.54], [-2.36, 9.69, 16.67], [-3.64, 7.38, 17.63], [-0.83, 7.52, 17.85], [3.82, 6.09, 18.21], [-0.82, 9.54, 18.1], [-0.82, 11.59, 18.25], [2.13, 4.9, 18.34], [2.27, 9.84, 7.51], [-0.68, 3.0, 7.59], [3.88, 8.55, 7.37], [-0.71, 5.01, 7.64], [5.18, 7.04, 8.03], [2.4, 7.23, 8.15], [-2.31, 4.96, 9.06], [0.73, 11.95, 9.17], [2.27, 10.5, 9.39], [-5.32, 6.98, 9.39], [0.69, 9.07, 9.63], [3.79, 9.01, 9.66], [-3.77, 6.82, 10.85], [-0.76, 6.83, 10.88], [-2.28, 5.37, 11.11], [-0.75, 1.88, 11.16], [-0.73, 3.96, 11.41], [2.28, 10.95, 11.44], [3.76, 8.77, 12.59], [0.74, 8.74, 12.62], [2.28, 7.31, 12.88], [0.74, 10.82, 12.88], [0.74, 12.9, 13.14], [-2.29, 5.84, 13.18], [2.28, 10.69, 14.36], [-0.74, 3.63, 14.36], [3.76, 9.23, 14.66], [-0.75, 5.72, 14.62], [5.32, 7.79, 14.84], [2.25, 7.78, 14.93], [-2.28, 5.55, 16.08], [0.72, 12.56, 16.13], [2.26, 11.14, 16.44], [0.7, 7.65, 16.41], [0.69, 9.72, 16.64], [3.74, 9.64, 16.71], [2.36, 7.5, 17.74], [5.28, 7.53, 17.72], [-2.17, 5.96, 18.24], [-0.66, 2.55, 18.03], [-0.6, 4.56, 18.37], [-3.68, 4.65, 18.39], [0.71, 1.52, 32.97], [4.74, 7.67, 33.02], [-1.32, 4.01, 31.68], [-5.34, 7.65, 31.1], [0.7, 6.66, 30.96], [0.7, 2.15, 29.47], [4.74, 8.1, 29.29], [-1.32, 4.8, 28.34], [0.7, 1.5, 27.42], [4.74, 7.52, 27.13], [0.7, 3.16, 25.95], [-1.31, 2.15, 25.67], [-1.3, 5.83, 24.76], [0.71, 2.54, 23.75], [4.74, 8.6, 23.59], [0.73, 4.09, 22.08], [-1.31, 3.12, 21.96], [-0.98, 6.81, 20.79], [1.05, 3.89, 19.82], [-1.86, 2.28, 20.03], [-1.31, 8.55, 32.97], [-3.33, 7.67, 33.02], [2.71, 4.01, 31.68], [-1.31, 7.65, 31.1], [4.74, 6.66, 30.96], [-1.31, 9.18, 29.47], [-3.33, 8.1, 29.29], [2.72, 4.8, 28.34], [-1.31, 8.53, 27.42], [-3.33, 7.52, 27.13], [-1.31, 10.19, 25.95], [-3.33, 9.18, 25.67], [2.69, 5.84, 24.79], [-1.33, 9.57, 23.82], [-3.32, 8.58, 23.57], [-1.33, 11.29, 22.43], [-3.31, 10.14, 21.99], [2.37, 6.86, 20.94], [-1.21, 10.92, 20.31], [-2.97, 9.61, 19.87], [2.72, 8.55, 32.97], [0.7, 7.67, 33.02], [0.7, 11.04, 31.68], [2.72, 7.65, 31.1], [-3.33, 6.66, 30.96], [2.72, 9.18, 29.47], [0.7, 8.1, 29.29], [0.7, 11.83, 28.34], [2.72, 8.53, 27.42], [0.71, 7.52, 27.13], [2.72, 10.19, 25.95], [0.7, 9.18, 25.67], [0.71, 12.93, 24.72], [2.74, 9.61, 23.81], [0.7, 8.61, 23.57], [-3.35, 4.24, 22.38], [0.68, 10.32, 22.19], [-5.19, 6.76, 20.05], [2.53, 10.7, 20.25], [0.62, 9.59, 20.07]], "largest_force_eV_per_A": 0.07}, "run_times": ["structure search with the learned potential PET-MAD and D3 (144 atoms): 622 s on 16 vCPUs (AMD EPYC).", "r²SCAN+rVV10 relaxation of a slab in our DFT code, 7 runs (60 to 144 atoms): 75 to 509 s each on 16 vCPUs (Intel Xeon).", "r²SCAN+rVV10 single point of a slab in our DFT code, 7 runs (60 to 144 atoms): 86 to 395 s each on 16 vCPUs (AMD EPYC, Intel Xeon)."]}